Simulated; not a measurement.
{"formula": "C5H7Cl4N2Sb", "space_group": "P2_1/c", "property": "Mössbauer parameters", "of": {"nucleus": "121Sb"}, "method": {"name": "r²SCAN+rVV10", "program": "dft", "known_error": "In our tests its isomer shifts missed 16 measured ones by 0.5 mm/s on average, and its quadrupole couplings missed 83 measured ones of various elements, three of them Sb's, by 10% in the median."}, "notes": ["The parameters are for atoms at rest. Velocities are for the γ ray of 37.13 keV. The coupling is eQVzz, for the ground level's tabulated quadrupole moment Q of −543 mb (Stone, IAEA, INDC(NDS)-0833, 2021).", "The isomer shift is against InSb, from the density at the nucleus by a straight line that is fitted to the measured shifts of 16 sites. In our tests that line put InSb itself at +0.47 mm/s, and not at zero. How well it ranks similar crystals hasn't been tested.", "Spin–orbit coupling is left out, which can move the gradients at and beside Sb. In our tests it moved some heavy elements' by next to nothing, and Bi's in Bi₂Se₃ by over half.", "The remaining notes are on the crystal's structure and ground state.", "In a crystal of molecules, the gap in r²SCAN+rVV10 was typically 35 to 45% narrower than by G₀W₀ in our tests.", "With spin–orbit coupling a gap in r²SCAN+rVV10 is usually too narrow, so it needn't be nearer the real one than the gap without."], "caution": "The crystal's structure or ground state is in some doubt; see the notes after the results.", "structure": {"cell": {"a": 7.853, "b": 12.382, "c": 10.874, "beta": 93.84}, "sites": [["Sb", "4e", 0.2461, 0.0687, 0.4869], ["C", "4e", 0.1873, 0.6122, 0.5765], ["C", "4e", 0.1978, 0.4995, 0.5552], ["C", "4e", 0.2705, 0.6815, 0.4961], ["C", "4e", 0.2812, 0.0378, 0.9575], ["C", "4e", 0.3532, 0.6392, 0.401], ["N", "4e", 0.1019, 0.6514, 0.6685], ["N", "4e", 0.3573, 0.5314, 0.3825], ["H", "4e", 0.0435, 0.6013, 0.7258], ["H", "4e", 0.086, 0.7319, 0.6788], ["H", "4e", 0.1388, 0.0573, 0.1149], ["H", "4e", 0.2691, 0.7319, 0.0093], ["H", "4e", 0.2907, 0.1228, 0.9356], ["H", "4e", 0.4189, 0.6887, 0.3374], ["H", "4e", 0.4156, 0.5013, 0.3085], ["Cl", "4e", 0.0354, 0.5693, 0.17], ["Cl", "4e", 0.115, 0.2149, 0.5901], ["Cl", "4e", 0.3783, 0.189, 0.3484], ["Cl", "4e", 0.4911, 0.5917, 0.8528]], "relaxed_in": "r²SCAN+rVV10", "starting_structure": "a measured one from the Crystallography Open Database"}, "values": {"sites": {"Sb": {"isomer_shift_mm_per_s": -7.49, "quadrupole_coupling_mm_per_s": 8.78, "Vzz_1e21_V_per_m2": -20.0, "asymmetry": 0.27, "Vzz_axis": "along b"}}}, "ground_state": {"method": "r²SCAN+rVV10", "program": "dft", "energy_above_hull_meV_per_atom": 129, "magnetic_order": "none"}, "notes_on_the_results": {"notes": ["By Löwdin's projections, Sb's valence shell holds 1.89 s and 2.04 p electrons, of which the p orbital along the axis of Vzz holds 0.78 electrons, and the two across it 0.63 each on average. These counts move charge from anions to cations, so they compare only between sites with like neighbours, and to about 0.03 electron. In our tests an imbalance of under 0.2 electron followed the gradient poorly. In a few test crystals an s electron was worth about −19 mm/s of shift, and a p electron +1.", "The remaining notes are on the crystal's structure and ground state.", "The ground state's band edges weren't searched for again with spin–orbit coupling, so its gap with that may be too wide."]}, "run_times": {"this_property": ["r²SCAN+rVV10 single point with electric field gradients (76 atoms, 45 k-points): 25 s on 16 vCPUs (AMD EPYC).", "r²SCAN+rVV10 single point (76 atoms, 45 k-points): 41 s on 16 vCPUs (AMD EPYC).", "Together these used 18 vCPU-minutes."]}}